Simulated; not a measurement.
{"formula": "Sr2ZnSn3", "space_group": "P6_3/mmc", "property": "electric field gradients and quadrupole couplings", "method": {"name": "r²SCAN", "program": "dft", "known_error": "In our tests on 74 crystals, 83 quadrupole couplings of various elements lay typically 10% from the measured ones, and within 25% four times in five, though small ones can be far off."}, "notes": ["The gradients are for atoms at rest. Vzz is the tensor's principal value of largest size. A coupling is the size of eQVzz/h, for the isotope's tabulated quadrupole moment Q (Stone, IAEA, INDC(NDS)-0833, 2021). A site's number counts its element's sites in the structure's order.", "Spin–orbit coupling is left out, which can move the gradients at and beside Sn. In our tests it moved some heavy elements' by next to nothing, and Bi's in Bi₂Se₃ by over half."], "caution": "Some of these results are doubtful; see the notes after them.", "values": {"sites": {"Sr": {"Vzz_1e21_V_per_m2": 1.45, "asymmetry": 0.0, "isotope": "87Sr", "quadrupole_coupling_size_MHz": 10.7, "highest_NQR_line_MHz": 1.78}, "Zn": {"Vzz_1e21_V_per_m2": 9.42, "asymmetry": 0.0, "Vzz_axis": "along c", "isotope": "67Zn", "quadrupole_coupling_size_MHz": 27.8, "highest_NQR_line_MHz": 8.34}, "Sn1": {"Vzz_1e21_V_per_m2": -5.06, "asymmetry": 0.0}, "Sn2": {"Vzz_1e21_V_per_m2": -6.55, "asymmetry": 0.0}}}, "structure": {"cell": {"a": 4.614, "c": 19.818}, "sites": [["Sr", "4e", 0, 0, 0.1352], ["Zn", "2c", "1/3", "2/3", 0.25], ["Sn", "2d", "1/3", "2/3", 0.75], ["Sn", "4f", "1/3", "2/3", 0.0303]], "relaxed_in": "r²SCAN", "starting_structure": "a calculated one, made by putting other elements into a structure from the Materials Project or the Crystallography Open Database and relaxing it with the learned potential PET-OMat"}, "ground_state": {"method": "r²SCAN", "program": "dft", "energy_above_hull_meV_per_atom": 0, "magnetic_order": "none"}, "notes_on_the_results": {"notes": ["At Sr, Sn1 and Sn2, a coarser mesh of k-points may change the gradient by up to a quarter, or by 0.04 × 10²¹ V/m² where it is small."]}, "run_times": {"this_property": ["r²SCAN single point with electric field gradients (12 atoms, 784 k-points): 12 s on 16 vCPUs (AMD EPYC).", "r²SCAN single point with electric field gradients (12 atoms, 363 k-points): 25 s on 4 vCPUs (AMD EPYC).", "Together these used 4.9 vCPU-minutes."]}}